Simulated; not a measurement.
{"formula": "AcNF", "space_group": "C2/m", "property": "spin–orbit splittings at the band edges", "method": {"name": "r²SCAN with spin–orbit coupling", "program": "dft", "known_error": "In our tests on 11 semiconductors with no atom heavier than tellurium, r²SCAN's split-off energies were typically 5% under the measured ones (in Carrier and Wei, arXiv:cond-mat/0403409), while its gaps are usually too narrow, and its spin splittings have had only one test against measurement (Sakano et al., arXiv:1205.3005)."}, "notes": ["The bands, and so the gap, were made self-consistent with spin–orbit coupling, with no atom moved.", "The crystal has an inversion, which with time reversal keeps every level twofold, so no band's spins are split.", "Coordinates of k are in the reciprocal axes of the conventional cell."], "values": {"r²SCAN_gap_without_the_coupling_eV": 1.0, "r²SCAN_gap_with_the_coupling_eV": 1.01, "valence_top_at": "zone-boundary point k = (1, 0, 0)", "conduction_bottom_at": "near k = (0.74, 0, 0.08)", "valence_spin_splitting_meV": 0, "valence_spin_splitting_coefficient_α_eV_Å": 0, "conduction_spin_splitting_meV": 0, "conduction_spin_splitting_coefficient_α_eV_Å": 0}, "structure": {"cell": {"a": 7.561, "b": 3.925, "c": 6.845, "beta": 96.1}, "sites": [["Ac", "4i", 0.1476, 0, 0.2151], ["N", "4i", 0.4313, 0, 0.0677], ["F", "4i", 0.1745, 0, 0.607]], "relaxed_in": "r²SCAN", "starting_structure": "a calculated one from the Alexandria database"}, "ground_state": {"method": "r²SCAN", "program": "dft", "energy_above_hull_meV_per_atom": 53, "magnetic_order": "none"}, "notes_on_the_results": {"notes": ["Without the coupling, neither edge is a threefold level that lies clear of the other bands, so no split-off energy is given.", "The remaining notes are on the crystal's structure and ground state.", "At its size, the gap in r²SCAN is typically 20 to 40% too narrow, by our tests, and can be under half the real one."]}, "run_times": {"this_property": ["r²SCAN+SOC single point with band energies (6 atoms, 96 k-points, with a search for the band edges over many further k-points): 88 s on 16 vCPUs (Intel Xeon)."]}}